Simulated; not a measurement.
{"formula": "Ba3CoMn2O9", "space_group": "C2/m", "property": "electric field gradients and quadrupole couplings", "method": {"name": "r²SCAN+U (U = 2.3 eV on Co and 1.7 eV on Mn)", "program": "dft", "known_error": "In our tests on 74 crystals, none a known magnet or with a U, 83 quadrupole couplings lay typically 10% from the measured ones, but small ones can be far off, and in four salts with nearly degenerate d orbitals Fe's Mössbauer splittings were mostly 1.6 to 3 times too large."}, "notes": ["The gradients are for atoms at rest. Vzz is the tensor's principal value of largest size. A coupling is the size of eQVzz/h, for the isotope's tabulated quadrupole moment Q (Stone, IAEA, INDC(NDS)-0833, 2021). A site's number counts its element's sites in the structure's order.", "The gradients are those of the magnetic state, whose order, uneven filling of the orbitals or slight distortion can give a site a gradient or an asymmetry that the structure's symmetry forbids. Where it makes a site's atoms differ, the largest is given. An NQR line leaves out the hyperfine field of that order, which would split it.", "The remaining notes are on the crystal's structure and ground state.", "In our tests on oxides, the gap in r²SCAN with a U missed measured ones by 0.5 eV on average, and was about as often too wide as too narrow.", "r²SCAN+U can choose the wrong magnetic order, or give one to a crystal that really has none.", "With a U, an order of the d orbitals can distort a crystal far more than it really does."], "caution": "The crystal's structure or ground state is in some doubt; see the notes after the results.", "structure": {"cell": {"a": 9.809, "b": 5.651, "c": 7.68, "beta": 114.92}, "sites": [["Ba", "2a", 0, 0, 0], ["Ba", "4i", 0.2188, 0, 0.6539], ["Co", "2d", 0, 0.5, 0.5], ["Mn", "4i", 0.38, 0, 0.1443], ["O", "2b", 0, 0.5, 0], ["O", "4e", 0.25, 0.25, 0], ["O", "4i", 0.2937, 0, 0.3241], ["O", "8j", 0.0142, 0.2816, 0.3272]], "relaxed_in": "r²SCAN+U (U = 2.3 eV on Co and 1.7 eV on Mn)", "starting_structure": "a guess, made by putting other elements into another crystal's structure, and relaxing or resizing it with learned potentials"}, "values": {"sites": {"Ba1": {"Vzz_1e21_V_per_m2": 10.8, "asymmetry": 0.02, "isotope": "137Ba", "quadrupole_coupling_size_MHz": 61.5, "highest_NQR_line_MHz": 30.7}, "Ba2": {"Vzz_1e21_V_per_m2": 5.78, "asymmetry": 0.29, "isotope": "137Ba", "quadrupole_coupling_size_MHz": 33.0, "highest_NQR_line_MHz": 16.7}, "Co": {"Vzz_1e21_V_per_m2": -13.4, "asymmetry": 0.63, "Vzz_axis": "at 66° to its shortest bond (to O)", "isotope": "59Co", "quadrupole_coupling_size_MHz": 136, "highest_NQR_line_MHz": 28.0}, "Mn": {"Vzz_1e21_V_per_m2": -0.52, "asymmetry": 0.43, "isotope": "55Mn", "quadrupole_coupling_size_MHz": 4.19, "highest_NQR_line_MHz": 1.21}, "O1": {"Vzz_1e21_V_per_m2": 9.88, "asymmetry": 0.04, "isotope": "17O", "quadrupole_coupling_size_MHz": 6.12, "highest_NQR_line_MHz": 1.83}, "O2": {"Vzz_1e21_V_per_m2": 10.1, "asymmetry": 0.06, "isotope": "17O", "quadrupole_coupling_size_MHz": 6.22, "highest_NQR_line_MHz": 1.86}, "O3": {"Vzz_1e21_V_per_m2": -10.4, "asymmetry": 0.19, "isotope": "17O", "quadrupole_coupling_size_MHz": 6.47, "highest_NQR_line_MHz": 1.93}, "O4": {"Vzz_1e21_V_per_m2": -8.76, "asymmetry": 0.31, "isotope": "17O", "quadrupole_coupling_size_MHz": 5.42, "highest_NQR_line_MHz": 1.6}}}, "ground_state": {"method": "r²SCAN+U", "program": "dft", "energy_above_hull_meV_per_atom": 0, "magnetic_order": "antiferromagnetic"}, "notes_on_the_results": {"notes": ["By Löwdin's projections, Co's d orbitals hold 7.13 electrons, and dxy + dx²−y² − (dxz + dyz)/2 − dz² is −0.43, with z along the axis of Vzz. These counts move charge from anions to cations, so they compare only between sites with like neighbours, and to about 0.03 electron. A positive imbalance makes Vzz more positive, but uneven p orbitals, which aren't counted, often outweigh it.", "The remaining notes are on the crystal's structure and ground state.", "The crystal's structure is within 0.1 Å of space group R-3m.", "The crystal's relaxation began in space group R-3m with 15 atoms in the primitive cell, and didn't keep that symmetry.", "The electrons with a U may settle in several states, and this is the lowest that a search found in this cell."]}, "run_times": {"this_property": ["r²SCAN+U single point with electric field gradients (30 atoms, 120 k-points, spin-polarised): 79 s on 16 vCPUs (AMD EPYC).", "r²SCAN+U single point (30 atoms, 120 k-points, spin-polarised): 1.7 min on 16 vCPUs (AMD EPYC).", "Together these used 48 vCPU-minutes."]}}